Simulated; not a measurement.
{"formula": "Ba2Mg12Si7", "space_group": "P-3", "property": "refractive index and optical absorption", "method": {"name": "r²SCAN by independent particles, moved to HSE06's gap, without excitons, local fields, phonons or spin–orbit coupling", "program": "dft", "known_error": "In our tests on 54 crystals with direct gaps over 1.2 eV, it missed the refractive index measured below the gap by 3% on average, while Abbe numbers were about a quarter too high, and absorption near the edge was often only half the measured."}, "caution": "The crystal's structure or ground state is in some doubt; see the notes after the results.", "structure": {"cell": {"a": 11.033, "c": 4.412}, "sites": [["Ba", "2d", "1/3", "2/3", 0.2426], ["Mg", "6g", 0.0509, 0.4291, 0.7481], ["Mg", "6g", 0.1111, 0.2542, 0.2402], ["Si", "1a", 0, 0, 0], ["Si", "6g", 0.1123, 0.7038, 0.7446]], "relaxed_in": "r²SCAN", "starting_structure": "a calculated one from the Alexandria database"}, "values": {"refractive_index_at_long_wavelengths": 4.44, "electronic_permittivity": 19.7, "refractive_index_at_589_nm": 5.23, "refractive_index_at_589_nm_by_polarisation": {"across c": 5.14, "along c": 5.41}, "birefringence_at_long_wavelengths": 0.142, "birefringence_at_589_nm": 0.272, "abbe_number": null, "onset_of_direct_absorption_at_1_per_μm_eV": 0.65, "onset_above_band_gap_eV": 0.2, "onset_of_direct_absorption_at_10_per_μm_eV": 1.43, "direct_absorption_at_589_nm_per_μm": 51, "efficiency_of_an_ideal_solar_cell_0.5_μm_thick_by_direct_absorption_percent": 10.8}, "ground_state": {"method": "r²SCAN", "program": "dft", "energy_above_hull_meV_per_atom": 15, "magnetic_order": "none"}, "notes_on_the_results": {"notes": ["Every transition is moved up by 0.12 eV, which makes the least direct gap 0.62 eV, as in HSE06. The band gap in HSE06 is 0.45 eV, and without phonons nothing is absorbed between the two.", "The transition across r²SCAN's least direct gap, at M, is weak: its Kane energy 2|p|²/m is 0.43 eV, as a mean over polarisations (0.46 across c and 0.37 along c). The first transition at that point whose mean Kane energy is 1 eV or more lies 0.78 eV higher.", "Up to 8 eV, the mean ε₂, smoothed, has a peak of 30 at 2.8 eV.", "Light of 589 nm lies above the direct gap, so the index there is the real part of a complex one, which we haven't tested and which can change fast with the wavelength. The mean index doesn't rise from 656 nm to 486, where it is 5.66 and 4.59, so it has no Abbe number.", "Sunlight (AM1.5G) offers 66.8 mA/cm² above the band gap of 0.45 eV, of which a film 500 nm thick on a mirror, with no reflection at its front, absorbs 60.2 by direct transitions. With only the radiative loss of a perfect absorber with that gap, a film's efficiency would be 10.8%.", "The onsets share the error of HSE06's gap. In our tests on 27 semiconductors to which it gave under 1 eV, HSE06 missed the measured gap by 0.2 eV on average.", "The remaining notes are on the crystal's structure and ground state.", "Another structure of this formula, one built by analogy with a form of Ba₂Mg₁₂Pt₇, in space group P-6, lies 10 meV per atom below the crystal.", "In r²SCAN, a gap as narrow as this crystal's is often half the real one, or less."]}, "run_times": {"this_property": ["HSE06 single point with band energies (21 atoms, 36 k-points, bands at 4 k-points): 42 s on 16 vCPUs (AMD EPYC).", "r²SCAN single point with independent-particle optics, 2 runs (21 atoms, 81 k-points): 15 s (1 k-point for the optics, 41 empty bands) and 13 min (97 empty bands) on 16 vCPUs (AMD EPYC).", "Together these used 3.7 vCPU-hours."]}}